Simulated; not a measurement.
{"material": "amorphous Nb₀.₉Sc₀.₁O₂.₄ on 4H-SiC", "family": "amorphous insulators on GaN and silicon carbide", "design": {"channel": "4H-SiC", "host": "Nb", "guest": "Sc", "share": 0.1, "nitrogen": 0}, "what": "one periodic stack of amorphous Nb₀.₉Sc₀.₁O₂.₄ and 4H-SiC(0001), with two interfaces", "formula": "Nb25Sc3C120H24O79Si120", "method": "Quenched from the melt with the learned potential PET-MAD, and partly relaxed in r²SCAN with the channel's inner planes held. The barriers use this stack's line-up, HSE06 edges for the channel, and dielectric-dependent PBE0 edges for the vibrating glass. The channel is two mirrored halves, whose backs are capped with hydrogen and face each other across a gap.", "check_against_measurements": {"summary": "Barriers for holes were compared with 18 photoemission values from three groups, mostly of simple oxides on GaN. A change of insulator within one group's values was 0.63 eV off, against 1.03 eV for predicting no change, but among the metal oxides alone it was hardly better than predicting no change. Barriers for electrons failed the same check (1.6 eV off, no better than no change), and oxynitrides, the interface's own dipole and the other properties are unchecked.", "properties": {"barrier for holes": {"bar": "missed, with an error in a change of 0.63 eV, where 0.5 was allowed and predicting no change gives 1.03", "least_change_taken_as_resolved": "0.65 eV"}}, "failed": {"barrier for electrons": "an error in a change of 1.63 eV, against a bar of 0.50 and 1.60 for predicting no change"}}, "known_limit": "Against 12 measured cases on GaN and SiC, ten of this method's conduction edges were within about 0.8 eV, as often high as low. MgO's was about 3 eV too low, and that of an oxide of Al and Ti 1.5 eV too high. So a change in the barrier for electrons between insulators was no better than predicting none.", "caveats": ["By our own rule, a cell is partly crystallised if its cations' strongest Bragg peak is over half a perfect crystal's. Glassy ones have 0.15 to 0.4 of it, and some lie between.", "The hybrid's gaps of these glasses can miss those of real films by about 2 eV either way. Silica's is 9.9 eV against a measured 8.9 (Afanas'ev and Stesmans, 2000), and MgO's barriers on GaN are 2.3 eV for holes and 0.1 for electrons, against a measured 1.2 and 2.8 (Supardan and colleagues, 2019)."], "quench_ps": 13.8, "partly_crystallised": false, "strongest_bragg_peak_of_the_cations": 0.388, "barriers_ev": {"electrons": 0.232, "holes": 2.059}, "r2scan_gap_at_one_k_point_ev": 1.485, "largest_force_left_ev_angstrom": 0.276, "structure_from_learned_potential": {"lattice_angstrom": [[9.228, 5.328, 0.0], [-9.228, 5.328, 0.0], [0.0, 0.0, 52.291]], "sites_fractional": [["Si", 0.0034, 0.5026, 0.5246], ["Si", 0.1637, 0.8302, 0.5241], ["Si", 0.9985, 0.9971, 0.5239], ["Si", 0.1617, 0.3271, 0.5235], ["Si", 0.3313, 0.664, 0.5226], ["Si", 0.3338, 0.1671, 0.5231], ["Si", 0.5016, 0.4999, 0.5243], ["Si", 0.6601, 0.8334, 0.5259], ["Si", 0.4986, 0.9979, 0.523], ["Si", 0.6663, 0.3329, 0.5224], ["Si", 0.8324, 0.667, 0.5239], ["Si", 0.8287, 0.1712, 0.526], ["C", 0.1663, 0.667, 0.5114], ["C", 0.3306, 0.9986, 0.5125], ["C", 0.1648, 0.1631, 0.5114], ["C", 0.3317, 0.4955, 0.5126], ["C", 0.4978, 0.8308, 0.5113], ["C", 0.4991, 0.3334, 0.5116], ["C", 0.6661, 0.669, 0.5128], ["C", 0.8309, 0.0017, 0.5144], ["C", 0.6651, 0.1657, 0.5113], ["C", 0.8354, 0.5018, 0.5122], ["C", 0.9984, 0.8319, 0.5119], ["C", 0.9977, 0.3331, 0.5127], ["Si", 0.1664, 0.6668, 0.4757], ["Si", 0.3326, 0.9995, 0.476], ["Si", 0.1662, 0.1658, 0.4756], ["Si", 0.3331, 0.499, 0.4761], ["Si", 0.5, 0.8328, 0.4757], ["Si", 0.4996, 0.3334, 0.4757], ["Si", 0.6665, 0.6675, 0.4763], ["Si", 0.8325, 0.0005, 0.4769], ["Si", 0.6668, 0.1664, 0.4757], ["Si", 0.8342, 0.5007, 0.476], ["Si", 0.9997, 0.833, 0.4759], ["Si", 0.9991, 0.3331, 0.4763], ["C", 0.1667, 0.5, 0.464], ["C", 0.3333, 0.8333, 0.464], ["C", 0.1667, 1.0, 0.464], ["C", 0.3333, 0.3333, 0.464], ["C", 0.5, 0.6667, 0.464], ["C", 0.5, 0.1667, 0.464], ["C", 0.6667, 0.5, 0.464], ["C", 0.8333, 0.8333, 0.464], ["C", 0.6667, 1.0, 0.464], ["C", 0.8333, 0.3333, 0.464], ["C", 0.0, 0.6667, 0.464], ["C", 0.0, 0.1667, 0.464], ["Si", 0.1667, 0.5, 0.4278], ["Si", 0.3333, 0.8333, 0.4278], ["Si", 0.1667, 1.0, 0.4278], ["Si", 0.3333, 0.3333, 0.4278], ["Si", 0.5, 0.6667, 0.4278], ["Si", 0.5, 0.1667, 0.4278], ["Si", 0.6667, 0.5, 0.4278], ["Si", 0.8333, 0.8333, 0.4278], ["Si", 0.6667, 1.0, 0.4278], ["Si", 0.8333, 0.3333, 0.4278], ["Si", 0.0, 0.6667, 0.4278], ["Si", 0.0, 0.1667, 0.4278], ["C", 0.1667, 0.6667, 0.4157], ["C", 0.3333, 0.0, 0.4157], ["C", 0.1667, 0.1667, 0.4157], ["C", 0.3333, 0.5, 0.4157], ["C", 0.5, 0.8333, 0.4157], ["C", 0.5, 0.3333, 0.4157], ["C", 0.6667, 0.6667, 0.4157], ["C", 0.8333, 0.0, 0.4157], ["C", 0.6667, 0.1667, 0.4157], ["C", 0.8333, 0.5, 0.4157], ["C", 0.0, 0.8333, 0.4157], ["C", 0.0, 0.3333, 0.4157], ["Si", 0.1667, 0.6667, 0.3796], ["Si", 0.3333, 0.0, 0.3796], ["Si", 0.1667, 0.1667, 0.3796], ["Si", 0.3333, 0.5, 0.3796], ["Si", 0.5, 0.8333, 0.3796], ["Si", 0.5, 0.3333, 0.3796], ["Si", 0.6667, 0.6667, 0.3796], ["Si", 0.8333, 0.0, 0.3796], ["Si", 0.6667, 0.1667, 0.3796], ["Si", 0.8333, 0.5, 0.3796], ["Si", 0.0, 0.8333, 0.3796], ["Si", 0.0, 0.3333, 0.3796], ["C", 1.0, 0.5, 0.3677], ["C", 0.1667, 0.8333, 0.3677], ["C", 0.0, 0.0, 0.3677], ["C", 0.1667, 0.3333, 0.3677], ["C", 0.3333, 0.6667, 0.3677], ["C", 0.3333, 0.1667, 0.3677], ["C", 0.5, 0.5, 0.3677], ["C", 0.6667, 0.8333, 0.3677], ["C", 0.5, 1.0, 0.3677], ["C", 0.6667, 0.3333, 0.3677], ["C", 0.8333, 0.6667, 0.3677], ["C", 0.8333, 0.1667, 0.3677], ["Si", 1.0, 0.5, 0.3315], ["Si", 0.1667, 0.8333, 0.3315], ["Si", 0.0, 0.0, 0.3315], ["Si", 0.1667, 0.3333, 0.3315], ["Si", 0.3333, 0.6667, 0.3315], ["Si", 0.3333, 0.1667, 0.3315], ["Si", 0.5, 0.5, 0.3315], ["Si", 0.6667, 0.8333, 0.3315], ["Si", 0.5, 1.0, 0.3315], ["Si", 0.6667, 0.3333, 0.3315], ["Si", 0.8333, 0.6667, 0.3315], ["Si", 0.8333, 0.1667, 0.3315], ["C", 0.1667, 0.6667, 0.3194], ["C", 0.3333, 0.0, 0.3194], ["C", 0.1667, 0.1667, 0.3194], ["C", 0.3333, 0.5, 0.3194], ["C", 0.5, 0.8333, 0.3194], ["C", 0.5, 0.3333, 0.3194], ["C", 0.6667, 0.6667, 0.3194], ["C", 0.8333, 0.0, 0.3194], ["C", 0.6667, 0.1667, 0.3194], ["C", 0.8333, 0.5, 0.3194], ["C", 0.0, 0.8333, 0.3194], ["C", 0.0, 0.3333, 0.3194], ["H", 0.1667, 0.6667, 0.2989], ["H", 0.3333, 0.0, 0.2989], ["H", 0.1667, 0.1667, 0.2989], ["H", 0.3333, 0.5, 0.2989], ["H", 0.5, 0.8333, 0.2989], ["H", 0.5, 0.3333, 0.2989], ["H", 0.6667, 0.6667, 0.2989], ["H", 0.8333, 0.0, 0.2989], ["H", 0.6667, 0.1667, 0.2989], ["H", 0.8333, 0.5, 0.2989], ["H", 0.0, 0.8333, 0.2989], ["H", 0.0, 0.3333, 0.2989], ["Si", 0.0014, 0.5043, 0.9999], ["Si", 0.1675, 0.839, 0.9998], ["Si", 0.0014, 0.0042, 1.0], ["Si", 0.1662, 0.3374, 0.0001], ["Si", 0.3339, 0.6691, 0.0003], ["Si", 0.3336, 0.169, 1.0], ["Si", 0.5005, 0.5036, 0.0003], ["Si", 0.6657, 0.8349, 0.0004], ["Si", 0.5013, 0.0069, 0.9988], ["Si", 0.6667, 0.3347, 0.999], ["Si", 0.8362, 0.6693, 1.0], ["Si", 0.8354, 0.1688, 0.0002], ["C", 0.1677, 0.671, 0.0117], ["C", 0.3343, 0.0031, 0.012], ["C", 0.1676, 0.1707, 0.0119], ["C", 0.3332, 0.5022, 0.0123], ["C", 0.4996, 0.8377, 0.0115], ["C", 0.5007, 0.3359, 0.0114], ["C", 0.6686, 0.669, 0.012], ["C", 0.8335, 0.0011, 0.0119], ["C", 0.6686, 0.1696, 0.0116], ["C", 0.8333, 0.5009, 0.0116], ["C", 0.0007, 0.8372, 0.0121], ["C", 0.0002, 0.337, 0.0122], ["Si", 0.1669, 0.6675, 0.048], ["Si", 0.3335, 0.0003, 0.048], ["Si", 0.167, 0.1674, 0.048], ["Si", 0.3331, 0.5001, 0.0482], ["Si", 0.4997, 0.8344, 0.0479], ["Si", 0.5001, 0.3337, 0.0478], ["Si", 0.6672, 0.6671, 0.0481], ["Si", 0.8333, 0.9999, 0.0481], ["Si", 0.6669, 0.1672, 0.0478], ["Si", 0.8331, 0.4997, 0.0479], ["Si", 0.0001, 0.8342, 0.0481], ["Si", 0.9999, 0.3341, 0.0481], ["C", 0.1667, 0.5, 0.0601], ["C", 0.3333, 0.8333, 0.0601], ["C", 0.1667, 1.0, 0.0601], ["C", 0.3333, 0.3333, 0.0601], ["C", 0.5, 0.6667, 0.0601], ["C", 0.5, 0.1667, 0.0601], ["C", 0.6667, 0.5, 0.0601], ["C", 0.8333, 0.8333, 0.0601], ["C", 0.6667, 1.0, 0.0601], ["C", 0.8333, 0.3333, 0.0601], ["C", 0.0, 0.6667, 0.0601], ["C", 0.0, 0.1667, 0.0601], ["Si", 0.1667, 0.5, 0.0963], ["Si", 0.3333, 0.8333, 0.0963], ["Si", 0.1667, 1.0, 0.0963], ["Si", 0.3333, 0.3333, 0.0963], ["Si", 0.5, 0.6667, 0.0963], ["Si", 0.5, 0.1667, 0.0963], ["Si", 0.6667, 0.5, 0.0963], ["Si", 0.8333, 0.8333, 0.0963], ["Si", 0.6667, 1.0, 0.0963], ["Si", 0.8333, 0.3333, 0.0963], ["Si", 0.0, 0.6667, 0.0963], ["Si", 0.0, 0.1667, 0.0963], ["C", 0.1667, 0.6667, 0.1084], ["C", 0.3333, 0.0, 0.1084], ["C", 0.1667, 0.1667, 0.1084], ["C", 0.3333, 0.5, 0.1084], ["C", 0.5, 0.8333, 0.1084], ["C", 0.5, 0.3333, 0.1084], ["C", 0.6667, 0.6667, 0.1084], ["C", 0.8333, 0.0, 0.1084], ["C", 0.6667, 0.1667, 0.1084], ["C", 0.8333, 0.5, 0.1084], ["C", 0.0, 0.8333, 0.1084], ["C", 0.0, 0.3333, 0.1084], ["Si", 0.1667, 0.6667, 0.1445], ["Si", 0.3333, 0.0, 0.1445], ["Si", 0.1667, 0.1667, 0.1445], ["Si", 0.3333, 0.5, 0.1445], ["Si", 0.5, 0.8333, 0.1445], ["Si", 0.5, 0.3333, 0.1445], ["Si", 0.6667, 0.6667, 0.1445], ["Si", 0.8333, 0.0, 0.1445], ["Si", 0.6667, 0.1667, 0.1445], ["Si", 0.8333, 0.5, 0.1445], ["Si", 0.0, 0.8333, 0.1445], ["Si", 0.0, 0.3333, 0.1445], ["C", 1.0, 0.5, 0.1564], ["C", 0.1667, 0.8333, 0.1564], ["C", 0.0, 0.0, 0.1564], ["C", 0.1667, 0.3333, 0.1564], ["C", 0.3333, 0.6667, 0.1564], ["C", 0.3333, 0.1667, 0.1564], ["C", 0.5, 0.5, 0.1564], ["C", 0.6667, 0.8333, 0.1564], ["C", 0.5, 1.0, 0.1564], ["C", 0.6667, 0.3333, 0.1564], ["C", 0.8333, 0.6667, 0.1564], ["C", 0.8333, 0.1667, 0.1564], ["Si", 1.0, 0.5, 0.1926], ["Si", 0.1667, 0.8333, 0.1926], ["Si", 0.0, 0.0, 0.1926], ["Si", 0.1667, 0.3333, 0.1926], ["Si", 0.3333, 0.6667, 0.1926], ["Si", 0.3333, 0.1667, 0.1926], ["Si", 0.5, 0.5, 0.1926], ["Si", 0.6667, 0.8333, 0.1926], ["Si", 0.5, 1.0, 0.1926], ["Si", 0.6667, 0.3333, 0.1926], ["Si", 0.8333, 0.6667, 0.1926], ["Si", 0.8333, 0.1667, 0.1926], ["C", 0.1667, 0.6667, 0.2047], ["C", 0.3333, 0.0, 0.2047], ["C", 0.1667, 0.1667, 0.2047], ["C", 0.3333, 0.5, 0.2047], ["C", 0.5, 0.8333, 0.2047], ["C", 0.5, 0.3333, 0.2047], ["C", 0.6667, 0.6667, 0.2047], ["C", 0.8333, 0.0, 0.2047], ["C", 0.6667, 0.1667, 0.2047], ["C", 0.8333, 0.5, 0.2047], ["C", 0.0, 0.8333, 0.2047], ["C", 0.0, 0.3333, 0.2047], ["H", 0.1667, 0.6667, 0.2251], ["H", 0.3333, 0.0, 0.2251], ["H", 0.1667, 0.1667, 0.2251], ["H", 0.3333, 0.5, 0.2251], ["H", 0.5, 0.8333, 0.2251], ["H", 0.5, 0.3333, 0.2251], ["H", 0.6667, 0.6667, 0.2251], ["H", 0.8333, 0.0, 0.2251], ["H", 0.6667, 0.1667, 0.2251], ["H", 0.8333, 0.5, 0.2251], ["H", 0.0, 0.8333, 0.2251], ["H", 0.0, 0.3333, 0.2251], ["Nb", 0.1836, 0.1693, 0.5759], ["O", 0.8354, 0.6761, 0.5557], ["O", 0.48, 0.033, 0.8189], ["O", 0.0132, 0.9916, 0.5557], ["O", 0.8444, 0.5481, 0.92], ["Nb", 0.1712, 0.3508, 0.6351], ["O", 0.1383, 0.6428, 0.9272], ["O", 0.0161, 0.5216, 0.9684], ["O", 0.6554, 0.6158, 0.8271], ["Nb", 0.2704, 0.3235, 0.7147], ["O", 0.5979, 0.3525, 0.7982], ["O", 0.975, 0.854, 0.6936], ["O", 0.8544, 0.8536, 0.653], ["O", 0.6582, 0.6581, 0.9263], ["Sc", 0.6584, 0.765, 0.635], ["O", 0.0331, 0.3382, 0.9263], ["O", 0.8745, 0.3577, 0.6073], ["O", 0.4588, 0.4007, 0.6972], ["O", 0.3616, 0.4274, 0.7922], ["O", 0.8531, 0.0573, 0.6884], ["O", 0.3412, 0.4358, 0.6518], ["O", 0.3198, 0.6528, 0.5537], ["O", 0.6703, 0.3382, 0.5531], ["Nb", 0.6513, 0.5693, 0.5843], ["O", 0.586, 0.0309, 0.8744], ["O", 0.8521, 0.1647, 0.9691], ["O", 0.7614, 0.5621, 0.7065], ["O", 0.6709, 0.9085, 0.6088], ["O", 0.5207, 0.8261, 0.9233], ["Nb", 0.5982, 0.9896, 0.8397], ["Sc", 0.5805, 0.5256, 0.794], ["Nb", 0.9815, 0.1622, 0.9434], ["O", 0.1529, 0.3421, 0.9687], ["Nb", 0.458, 0.5819, 0.6795], ["O", 0.3351, 0.6571, 0.9688], ["Sc", 0.993, 0.5235, 0.63], ["O", 0.1178, 0.9946, 0.5973], ["O", 0.1477, 0.2954, 0.5546], ["Nb", 0.7112, 0.7161, 0.8569], ["O", 0.2358, 0.2929, 0.6027], ["Nb", 0.1865, 0.0167, 0.943], ["O", 0.501, 0.9909, 0.5535], ["Nb", 0.8388, 0.6861, 0.6765], ["O", 0.558, 0.3408, 0.9168], ["O", 0.5493, 0.6043, 0.6075], ["Nb", 0.1736, 0.5094, 0.9429], ["O", 0.0692, 0.4267, 0.6508], ["Nb", 0.9809, 0.0245, 0.676], ["O", 0.64, 0.6054, 0.663], ["Nb", 0.6011, 0.531, 0.7276], ["Nb", 0.5183, 0.6707, 0.9462], ["O", 0.5646, 0.6677, 0.712], ["O", 0.6709, 0.5972, 0.7595], ["O", 0.3123, 0.1288, 0.7772], ["O", 0.7931, 0.895, 0.7889], ["Nb", 0.5419, 0.1812, 0.9415], ["Nb", 0.1871, 0.6343, 0.5803], ["O", 0.657, 0.3245, 0.9677], ["Nb", 0.4975, 0.1584, 0.7899], ["O", 0.671, 0.4216, 0.597], ["O", 0.4938, 0.7357, 0.6592], ["Nb", 0.661, 0.5268, 0.9029], ["Nb", 0.2397, 0.258, 0.7764], ["O", 0.5061, 0.0311, 0.9679], ["O", 0.0584, 0.6897, 0.5997], ["O", 0.3301, 0.1754, 0.5552], ["O", 0.1584, 0.8467, 0.9685], ["O", 0.5004, 0.5213, 0.9693], ["O", 0.5889, 0.1333, 0.7655], ["O", 0.7886, 0.1004, 0.8266], ["O", 0.3523, 0.0528, 0.9256], ["O", 0.2715, 0.4832, 0.6995], ["O", 0.5587, 0.8091, 0.8369], ["O", 0.165, 0.5055, 0.605], ["O", 0.8102, 0.6439, 0.8756], ["O", 0.0145, 0.0216, 0.9685], ["O", 0.3427, 0.5387, 0.9272], ["O", 0.8155, 0.1911, 0.5573], ["O", 0.1386, 0.1445, 0.9276], ["O", 0.6003, 0.1056, 0.5967], ["Nb", 0.7362, 0.2758, 0.5826], ["O", 0.1471, 0.8134, 0.5557], ["O", 0.0682, 0.1611, 0.6462], ["Nb", 0.8931, 0.009, 0.8131], ["O", 0.0248, 0.5145, 0.556], ["O", 0.081, 0.155, 0.7991], ["O", 0.1597, 0.1566, 0.6963], ["O", 0.3313, 0.16, 0.9687], ["Nb", 0.0009, 0.815, 0.5821], ["Nb", 0.6573, 0.9676, 0.9034], ["O", 0.3666, 0.7948, 0.5953], ["O", 0.6391, 0.8333, 0.5572], ["O", 0.6482, 0.8212, 0.9692], ["Nb", 0.9805, 0.6656, 0.9425], ["O", 0.152, 0.2738, 0.7461], ["O", 0.8805, 0.8881, 0.8402], ["O", 0.4196, 0.3674, 0.743], ["O", 0.7043, 0.8631, 0.881], ["O", 0.853, 0.6674, 0.969], ["O", 0.5189, 0.5041, 0.5555], ["Nb", 0.5543, 0.9107, 0.5835], ["O", 0.8421, 0.0419, 0.9204], ["O", 0.0402, 0.8448, 0.9264], ["O", 0.5502, 0.5572, 0.8786], ["O", 0.9249, 0.6134, 0.6557], ["O", 0.8296, 0.7437, 0.6003], ["O", 0.6545, 0.1402, 0.9218]]}, "structure_after_r2scan": {"lattice_angstrom": [[9.228, 5.328, 0.0], [-9.228, 5.328, 0.0], [0.0, 0.0, 52.291]], "sites_fractional": [["Si", 0.0038, 0.5016, 0.5248], ["Si", 0.1631, 0.8306, 0.5243], ["Si", 0.9978, 0.9971, 0.5231], ["Si", 0.1625, 0.328, 0.5234], ["Si", 0.3344, 0.6675, 0.5237], ["Si", 0.333, 0.1671, 0.5241], ["Si", 0.5053, 0.5003, 0.5248], ["Si", 0.6618, 0.835, 0.5249], ["Si", 0.4989, 0.9989, 0.5234], ["Si", 0.6673, 0.333, 0.5248], ["Si", 0.8333, 0.6661, 0.5229], ["Si", 0.8326, 0.1693, 0.5235], ["C", 0.1675, 0.6672, 0.512], ["C", 0.3305, 0.9993, 0.5128], ["C", 0.1657, 0.1639, 0.5115], ["C", 0.3342, 0.4978, 0.5135], ["C", 0.4982, 0.8324, 0.5112], ["C", 0.5005, 0.3323, 0.5126], ["C", 0.667, 0.6693, 0.5124], ["C", 0.8321, 0.0006, 0.5128], ["C", 0.6657, 0.1674, 0.5119], ["C", 0.8345, 0.499, 0.5125], ["C", 0.999, 0.8322, 0.5116], ["C", 0.0001, 0.3345, 0.5119], ["Si", 0.1667, 0.6668, 0.476], ["Si", 0.3324, 0.9996, 0.4762], ["Si", 0.1666, 0.1659, 0.4757], ["Si", 0.3338, 0.4996, 0.4764], ["Si", 0.4996, 0.833, 0.4757], ["Si", 0.5001, 0.3329, 0.4762], ["Si", 0.6664, 0.6674, 0.4761], ["Si", 0.8328, 0.9999, 0.4762], ["Si", 0.6665, 0.1671, 0.4759], ["Si", 0.8336, 0.4993, 0.4762], ["Si", 1.0, 0.8331, 0.4756], ["Si", 0.9999, 0.3338, 0.4759], ["C", 0.1667, 0.5, 0.464], ["C", 0.3333, 0.8333, 0.464], ["C", 0.1667, 1.0, 0.464], ["C", 0.3333, 0.3333, 0.464], ["C", 0.5, 0.6667, 0.464], ["C", 0.5, 0.1667, 0.464], ["C", 0.6667, 0.5, 0.464], ["C", 0.8333, 0.8333, 0.464], ["C", 0.6667, 1.0, 0.464], ["C", 0.8333, 0.3333, 0.464], ["C", 0.0, 0.6667, 0.464], ["C", 0.0, 0.1667, 0.464], ["Si", 0.1667, 0.5, 0.4278], ["Si", 0.3333, 0.8333, 0.4278], ["Si", 0.1667, 1.0, 0.4278], ["Si", 0.3333, 0.3333, 0.4278], ["Si", 0.5, 0.6667, 0.4278], ["Si", 0.5, 0.1667, 0.4278], ["Si", 0.6667, 0.5, 0.4278], ["Si", 0.8333, 0.8333, 0.4278], ["Si", 0.6667, 1.0, 0.4278], ["Si", 0.8333, 0.3333, 0.4278], ["Si", 0.0, 0.6667, 0.4278], ["Si", 0.0, 0.1667, 0.4278], ["C", 0.1667, 0.6667, 0.4157], ["C", 0.3333, 0.0, 0.4157], ["C", 0.1667, 0.1667, 0.4157], ["C", 0.3333, 0.5, 0.4157], ["C", 0.5, 0.8333, 0.4157], ["C", 0.5, 0.3333, 0.4157], ["C", 0.6667, 0.6667, 0.4157], ["C", 0.8333, 0.0, 0.4157], ["C", 0.6667, 0.1667, 0.4157], ["C", 0.8333, 0.5, 0.4157], ["C", 0.0, 0.8333, 0.4157], ["C", 0.0, 0.3333, 0.4157], ["Si", 0.1667, 0.6667, 0.3796], ["Si", 0.3333, 0.0, 0.3796], ["Si", 0.1667, 0.1667, 0.3796], ["Si", 0.3333, 0.5, 0.3796], ["Si", 0.5, 0.8333, 0.3796], ["Si", 0.5, 0.3333, 0.3796], ["Si", 0.6667, 0.6667, 0.3796], ["Si", 0.8333, 0.0, 0.3796], ["Si", 0.6667, 0.1667, 0.3796], ["Si", 0.8333, 0.5, 0.3796], ["Si", 0.0, 0.8333, 0.3796], ["Si", 0.0, 0.3333, 0.3796], ["C", 1.0, 0.5, 0.3677], ["C", 0.1667, 0.8333, 0.3677], ["C", 0.0, 0.0, 0.3677], ["C", 0.1667, 0.3333, 0.3677], ["C", 0.3333, 0.6667, 0.3677], ["C", 0.3333, 0.1667, 0.3677], ["C", 0.5, 0.5, 0.3677], ["C", 0.6667, 0.8333, 0.3677], ["C", 0.5, 1.0, 0.3677], ["C", 0.6667, 0.3333, 0.3677], ["C", 0.8333, 0.6667, 0.3677], ["C", 0.8333, 0.1667, 0.3677], ["Si", 1.0, 0.5, 0.3315], ["Si", 0.1667, 0.8333, 0.3315], ["Si", 0.0, 0.0, 0.3315], ["Si", 0.1667, 0.3333, 0.3315], ["Si", 0.3333, 0.6667, 0.3315], ["Si", 0.3333, 0.1667, 0.3315], ["Si", 0.5, 0.5, 0.3315], ["Si", 0.6667, 0.8333, 0.3315], ["Si", 0.5, 1.0, 0.3315], ["Si", 0.6667, 0.3333, 0.3315], ["Si", 0.8333, 0.6667, 0.3315], ["Si", 0.8333, 0.1667, 0.3315], ["C", 0.1667, 0.6667, 0.3194], ["C", 0.3333, 0.0, 0.3194], ["C", 0.1667, 0.1667, 0.3194], ["C", 0.3333, 0.5, 0.3194], ["C", 0.5, 0.8333, 0.3194], ["C", 0.5, 0.3333, 0.3194], ["C", 0.6667, 0.6667, 0.3194], ["C", 0.8333, 0.0, 0.3194], ["C", 0.6667, 0.1667, 0.3194], ["C", 0.8333, 0.5, 0.3194], ["C", 0.0, 0.8333, 0.3194], ["C", 0.0, 0.3333, 0.3194], ["H", 0.1667, 0.6667, 0.2989], ["H", 0.3333, 0.0, 0.2989], ["H", 0.1667, 0.1667, 0.2989], ["H", 0.3333, 0.5, 0.2989], ["H", 0.5, 0.8333, 0.2989], ["H", 0.5, 0.3333, 0.2989], ["H", 0.6667, 0.6667, 0.2989], ["H", 0.8333, 0.0, 0.2989], ["H", 0.6667, 0.1667, 0.2989], ["H", 0.8333, 0.5, 0.2989], ["H", 0.0, 0.8333, 0.2989], ["H", 0.0, 0.3333, 0.2989], ["Si", 0.0012, 0.5022, 0.0], ["Si", 0.1674, 0.8367, 0.0001], ["Si", 0.0012, 0.0019, 0.0001], ["Si", 0.1658, 0.3349, 0.0002], ["Si", 0.3338, 0.6665, 0.0004], ["Si", 0.3333, 0.1663, 0.0002], ["Si", 0.5002, 0.5004, 0.0007], ["Si", 0.665, 0.832, 0.0004], ["Si", 0.5007, 0.003, 0.9993], ["Si", 0.6661, 0.3309, 0.9988], ["Si", 0.836, 0.6671, 0.0003], ["Si", 0.8352, 0.1662, 0.0002], ["C", 0.1679, 0.669, 0.0117], ["C", 0.3342, 0.0008, 0.0122], ["C", 0.1675, 0.1688, 0.0119], ["C", 0.3331, 0.4999, 0.0124], ["C", 0.4993, 0.8349, 0.0116], ["C", 0.5008, 0.3334, 0.0114], ["C", 0.6685, 0.6668, 0.012], ["C", 0.8329, 0.9986, 0.0118], ["C", 0.6685, 0.1669, 0.0116], ["C", 0.8326, 0.4983, 0.0114], ["C", 0.0006, 0.8354, 0.0122], ["C", 0.9998, 0.335, 0.0121], ["Si", 0.167, 0.6673, 0.048], ["Si", 0.3334, 0.9998, 0.048], ["Si", 0.1669, 0.1671, 0.048], ["Si", 0.3329, 0.4996, 0.0482], ["Si", 0.4996, 0.8338, 0.0479], ["Si", 0.5002, 0.3332, 0.0478], ["Si", 0.6673, 0.6667, 0.0481], ["Si", 0.8331, 0.9993, 0.048], ["Si", 0.667, 0.1668, 0.0478], ["Si", 0.8328, 0.499, 0.0478], ["Si", 0.0, 0.8339, 0.0481], ["Si", 0.9997, 0.3337, 0.0481], ["C", 0.1667, 0.5, 0.0601], ["C", 0.3333, 0.8333, 0.0601], ["C", 0.1667, 1.0, 0.0601], ["C", 0.3333, 0.3333, 0.0601], ["C", 0.5, 0.6667, 0.0601], ["C", 0.5, 0.1667, 0.0601], ["C", 0.6667, 0.5, 0.0601], ["C", 0.8333, 0.8333, 0.0601], ["C", 0.6667, 1.0, 0.0601], ["C", 0.8333, 0.3333, 0.0601], ["C", 0.0, 0.6667, 0.0601], ["C", 0.0, 0.1667, 0.0601], ["Si", 0.1667, 0.5, 0.0963], ["Si", 0.3333, 0.8333, 0.0963], ["Si", 0.1667, 1.0, 0.0963], ["Si", 0.3333, 0.3333, 0.0963], ["Si", 0.5, 0.6667, 0.0963], ["Si", 0.5, 0.1667, 0.0963], ["Si", 0.6667, 0.5, 0.0963], ["Si", 0.8333, 0.8333, 0.0963], ["Si", 0.6667, 1.0, 0.0963], ["Si", 0.8333, 0.3333, 0.0963], ["Si", 0.0, 0.6667, 0.0963], ["Si", 0.0, 0.1667, 0.0963], ["C", 0.1667, 0.6667, 0.1084], ["C", 0.3333, 0.0, 0.1084], ["C", 0.1667, 0.1667, 0.1084], ["C", 0.3333, 0.5, 0.1084], ["C", 0.5, 0.8333, 0.1084], ["C", 0.5, 0.3333, 0.1084], ["C", 0.6667, 0.6667, 0.1084], ["C", 0.8333, 0.0, 0.1084], ["C", 0.6667, 0.1667, 0.1084], ["C", 0.8333, 0.5, 0.1084], ["C", 0.0, 0.8333, 0.1084], ["C", 0.0, 0.3333, 0.1084], ["Si", 0.1667, 0.6667, 0.1445], ["Si", 0.3333, 0.0, 0.1445], ["Si", 0.1667, 0.1667, 0.1445], ["Si", 0.3333, 0.5, 0.1445], ["Si", 0.5, 0.8333, 0.1445], ["Si", 0.5, 0.3333, 0.1445], ["Si", 0.6667, 0.6667, 0.1445], ["Si", 0.8333, 0.0, 0.1445], ["Si", 0.6667, 0.1667, 0.1445], ["Si", 0.8333, 0.5, 0.1445], ["Si", 0.0, 0.8333, 0.1445], ["Si", 0.0, 0.3333, 0.1445], ["C", 1.0, 0.5, 0.1564], ["C", 0.1667, 0.8333, 0.1564], ["C", 0.0, 0.0, 0.1564], ["C", 0.1667, 0.3333, 0.1564], ["C", 0.3333, 0.6667, 0.1564], ["C", 0.3333, 0.1667, 0.1564], ["C", 0.5, 0.5, 0.1564], ["C", 0.6667, 0.8333, 0.1564], ["C", 0.5, 1.0, 0.1564], ["C", 0.6667, 0.3333, 0.1564], ["C", 0.8333, 0.6667, 0.1564], ["C", 0.8333, 0.1667, 0.1564], ["Si", 1.0, 0.5, 0.1926], ["Si", 0.1667, 0.8333, 0.1926], ["Si", 0.0, 0.0, 0.1926], ["Si", 0.1667, 0.3333, 0.1926], ["Si", 0.3333, 0.6667, 0.1926], ["Si", 0.3333, 0.1667, 0.1926], ["Si", 0.5, 0.5, 0.1926], ["Si", 0.6667, 0.8333, 0.1926], ["Si", 0.5, 1.0, 0.1926], ["Si", 0.6667, 0.3333, 0.1926], ["Si", 0.8333, 0.6667, 0.1926], ["Si", 0.8333, 0.1667, 0.1926], ["C", 0.1667, 0.6667, 0.2047], ["C", 0.3333, 0.0, 0.2047], ["C", 0.1667, 0.1667, 0.2047], ["C", 0.3333, 0.5, 0.2047], ["C", 0.5, 0.8333, 0.2047], ["C", 0.5, 0.3333, 0.2047], ["C", 0.6667, 0.6667, 0.2047], ["C", 0.8333, 0.0, 0.2047], ["C", 0.6667, 0.1667, 0.2047], ["C", 0.8333, 0.5, 0.2047], ["C", 0.0, 0.8333, 0.2047], ["C", 0.0, 0.3333, 0.2047], ["H", 0.1667, 0.6667, 0.2251], ["H", 0.3333, 0.0, 0.2251], ["H", 0.1667, 0.1667, 0.2251], ["H", 0.3333, 0.5, 0.2251], ["H", 0.5, 0.8333, 0.2251], ["H", 0.5, 0.3333, 0.2251], ["H", 0.6667, 0.6667, 0.2251], ["H", 0.8333, 0.0, 0.2251], ["H", 0.6667, 0.1667, 0.2251], ["H", 0.8333, 0.5, 0.2251], ["H", 0.0, 0.8333, 0.2251], ["H", 0.0, 0.3333, 0.2251], ["Nb", 0.1683, 0.1643, 0.5754], ["O", 0.8387, 0.6674, 0.5546], ["O", 0.4985, 0.9738, 0.8189], ["O", 0.0049, 0.9901, 0.555], ["O", 0.8428, 0.5401, 0.9214], ["Nb", 0.0937, 0.2905, 0.6356], ["O", 0.1412, 0.6425, 0.9278], ["O", 0.016, 0.5183, 0.9685], ["O", 0.6377, 0.5502, 0.8271], ["Nb", 0.2316, 0.2358, 0.713], ["O", 0.6053, 0.2881, 0.7974], ["O", 0.9181, 0.7842, 0.6931], ["O", 0.7926, 0.7859, 0.6532], ["O", 0.6584, 0.6478, 0.9268], ["Sc", 0.6085, 0.6764, 0.6326], ["O", 0.0291, 0.3341, 0.9267], ["O", 0.9207, 0.289, 0.606], ["O", 0.4175, 0.3184, 0.6943], ["O", 0.357, 0.3488, 0.7899], ["O", 0.8068, 0.9892, 0.6933], ["O", 0.2666, 0.3585, 0.6525], ["O", 0.3335, 0.6712, 0.5553], ["O", 0.6751, 0.3426, 0.5568], ["Nb", 0.6732, 0.518, 0.5814], ["O", 0.587, 0.0097, 0.8732], ["O", 0.8523, 0.1608, 0.969], ["O", 0.7267, 0.4827, 0.7036], ["O", 0.5939, 0.8093, 0.6071], ["O", 0.5282, 0.8131, 0.9213], ["Nb", 0.6088, 0.9318, 0.8418], ["Sc", 0.575, 0.4536, 0.7937], ["Nb", 0.9827, 0.1581, 0.9437], ["O", 0.1531, 0.3388, 0.9688], ["Nb", 0.4097, 0.4964, 0.678], ["O", 0.3357, 0.6535, 0.9688], ["Sc", 0.9621, 0.4933, 0.625], ["O", 0.0941, 0.9883, 0.5979], ["O", 0.1452, 0.2979, 0.5544], ["Nb", 0.6885, 0.6694, 0.8547], ["O", 0.1919, 0.2714, 0.6034], ["Nb", 0.188, 0.0136, 0.9433], ["O", 0.5006, 0.9959, 0.554], ["Nb", 0.7922, 0.6169, 0.6751], ["O", 0.5586, 0.3263, 0.9174], ["O", 0.5555, 0.5, 0.6068], ["Nb", 0.1736, 0.5054, 0.943], ["O", 0.0256, 0.3995, 0.6506], ["Nb", 0.9218, 0.9553, 0.6763], ["O", 0.5921, 0.5217, 0.6612], ["Nb", 0.566, 0.4469, 0.7247], ["Nb", 0.5186, 0.6629, 0.9465], ["O", 0.5281, 0.5842, 0.7101], ["O", 0.6351, 0.5104, 0.7567], ["O", 0.3228, 0.0574, 0.7768], ["O", 0.7826, 0.8258, 0.7876], ["Nb", 0.5443, 0.1663, 0.9416], ["Nb", 0.1833, 0.6515, 0.5802], ["O", 0.657, 0.3146, 0.9675], ["Nb", 0.5101, 0.0925, 0.7895], ["O", 0.7752, 0.426, 0.5998], ["O", 0.4491, 0.6509, 0.6575], ["Nb", 0.6586, 0.5117, 0.9039], ["Nb", 0.2407, 0.1776, 0.774], ["O", 0.5051, 0.0207, 0.9682], ["O", 0.0414, 0.69, 0.5992], ["O", 0.3242, 0.1742, 0.5563], ["O", 0.159, 0.8438, 0.9687], ["O", 0.5003, 0.5145, 0.9695], ["O", 0.602, 0.0684, 0.7651], ["O", 0.7916, 0.0375, 0.8257], ["O", 0.3519, 0.0411, 0.9262], ["O", 0.2357, 0.4035, 0.7019], ["O", 0.5467, 0.742, 0.8383], ["O", 0.1604, 0.5305, 0.6057], ["O", 0.7952, 0.6098, 0.8755], ["O", 0.0134, 0.0178, 0.9686], ["O", 0.3412, 0.5294, 0.9277], ["O", 0.8302, 0.1846, 0.5547], ["O", 0.1444, 0.1462, 0.9284], ["O", 0.6353, 0.083, 0.5969], ["Nb", 0.7763, 0.2554, 0.5834], ["O", 0.1409, 0.8135, 0.5559], ["O", 0.9855, 0.1042, 0.647], ["Nb", 0.8913, 0.9442, 0.8108], ["O", 0.0229, 0.5096, 0.5562], ["O", 0.0835, 0.0761, 0.797], ["O", 0.1156, 0.0796, 0.6921], ["O", 0.3294, 0.1542, 0.9689], ["Nb", 0.9868, 0.8119, 0.5816], ["Nb", 0.6663, 0.9554, 0.9019], ["O", 0.3466, 0.8198, 0.5946], ["O", 0.6467, 0.8426, 0.5559], ["O", 0.6467, 0.8153, 0.9692], ["Nb", 0.9812, 0.6632, 0.9431], ["O", 0.128, 0.1756, 0.7452], ["O", 0.8724, 0.8241, 0.8379], ["O", 0.3896, 0.2754, 0.74], ["O", 0.7128, 0.8619, 0.8763], ["O", 0.8537, 0.6658, 0.9692], ["O", 0.5351, 0.5046, 0.5557], ["Nb", 0.5355, 0.887, 0.5819], ["O", 0.8477, 0.0319, 0.9202], ["O", 0.0364, 0.8417, 0.927], ["O", 0.5412, 0.5433, 0.8801], ["O", 0.8942, 0.5729, 0.6527], ["O", 0.805, 0.7154, 0.5978], ["O", 0.6534, 0.1224, 0.9215]]}, "definitions": "The barrier for holes is the channel's valence edge less the insulator's, and that for electrons is the insulator's conduction edge less the channel's. By our own rule, the glass's valence edge passes over one filled level for every 20 anions, which in oxides usually puts it 0.2 to 0.7 eV under the highest, and with nitrogen can put it further. Its conduction edge passes over up to as many empty levels that are spread over fewer than ten atoms.", "run_times": ["r²SCAN and HSE06 on the channel's crystal (8 atoms): 8 s on 16 vCPUs (Intel Xeon).", "melt, quench and vibrations of the glass with PET-MAD, 6 runs (102 atoms): 826 to 1,678 s each on 4 vCPUs (AMD EPYC, Intel Xeon).", "r²SCAN relaxation of the glass in the DFT code, 6 runs (102 atoms): 285 to 1,384 s each on 16 vCPUs (AMD EPYC, Intel Xeon).", "levels of the glass in the DFT code, once with HSE06 and twice with dielectric-dependent PBE0, 6 runs (102 atoms): 397 to 755 s each on 16 vCPUs (AMD EPYC, Intel Xeon).", "melt and quench of the insulator on the channel with PET-MAD, 10 runs (275 atoms): 909 to 4,362 s each on 16 vCPUs (AMD EPYC, Intel Xeon).", "r²SCAN relaxation of the stack in the DFT code, 10 runs (371 atoms): 316 to 991 s each on 16 vCPUs (Intel Xeon)."]}